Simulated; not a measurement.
{"material": "amorphous In₇₅Hf₂₀Ga₅ oxide", "nominal_atomic_percent": {"Ga": 1.92, "Hf": 7.69, "In": 28.85, "O": 61.54}, "how_its_cells_were_made": "The learned potential PET-MAD-S 1.6 cooled 6 melts of about 104 atoms (starting temperature 3100 to 3600 K) at 68 to 240 K/ps, with its pressure corrected to DFT's, to 45% of their starting temperature, and then to 300 K in a few ps. VASP, in r²SCAN+rVV10 without spin, then relaxed each glass's atoms and volume at 0 K. Springs kept the hot anions from pairing. So fast a quench leaves more disorder than a real glass has, and the composition may really crystallise or unmix.", "cell": "Number 2 of 6. One cell's values scatter about the glass's.", "atoms_in_the_cell": {"Ga": 2, "Hf": 8, "In": 30, "O": 64}, "structure": {"method": "A learned potential's quench, last relaxed in r²SCAN+rVV10 by our DFT code.", "cubic_cell_side_angstrom": 11.114, "positions_angstrom": {"Ga": [[8.98, 2.48, 1.11], [0.36, 9.37, 5.5]], "Hf": [[10.75, 5.83, 7.43], [3.5, 2.72, 3.84], [8.73, 0.28, 4.05], [7.95, 4.31, 6.95], [3.3, 1.92, 9.35], [4.92, 7.39, 10.71], [7.17, 7.1, 8.28], [7.42, 5.24, 10.87]], "In": [[8.49, 10.19, 7.51], [5.01, 10.05, 8.83], [5.33, 3.46, 1.15], [5.39, 8.46, 5.66], [6.77, 1.72, 9.74], [1.68, 8.71, 0.3], [1.16, 6.55, 4.64], [2.02, 3.74, 6.94], [3.93, 0.33, 0.9], [1.01, 0.66, 3.05], [6.06, 1.71, 6.63], [10.35, 11.05, 0.13], [7.04, 9.63, 1.07], [10.72, 3.48, 4.16], [10.16, 8.64, 2.41], [1.81, 5.71, 9.73], [9.82, 7.88, 10.33], [5.46, 0.4, 3.69], [0.81, 2.82, 0.17], [7.46, 3.4, 3.64], [7.21, 6.69, 2.72], [5.01, 5.37, 5.6], [2.91, 0.06, 6.13], [8.88, 7.77, 5.4], [2.44, 5.55, 2.04], [3.97, 8.3, 2.68], [10.42, 5.36, 1.34], [0.88, 10.94, 8.51], [9.74, 2.3, 8.95], [2.9, 7.91, 7.65]], "O": [[5.88, 7.88, 1.63], [8.38, 9.77, 2.95], [6.19, 6.78, 4.53], [4.37, 1.32, 5.33], [4.77, 9.58, 4.08], [8.74, 6.4, 0.76], [6.72, 0.03, 8.28], [0.35, 1.37, 9.83], [6.93, 7.21, 10.3], [3.33, 7.09, 0.96], [7.25, 3.21, 0.15], [1.48, 9.49, 7.11], [5.52, 2.5, 3.13], [6.3, 5.6, 7.2], [4.98, 2.16, 8.31], [3.0, 6.71, 3.66], [10.37, 1.29, 4.26], [7.11, 0.53, 5.21], [2.14, 1.58, 7.45], [8.11, 1.58, 2.63], [0.56, 5.29, 3.05], [1.51, 2.65, 3.83], [3.26, 0.91, 2.87], [6.75, 4.79, 2.18], [7.74, 2.55, 8.01], [8.77, 8.42, 8.62], [0.29, 9.56, 10.04], [8.98, 9.38, 0.42], [4.98, 1.8, 10.83], [2.31, 3.72, 9.07], [1.8, 5.97, 7.63], [5.84, 11.11, 1.73], [5.36, 9.48, 10.76], [8.81, 6.24, 6.83], [9.4, 3.85, 2.44], [10.07, 3.96, 7.73], [8.88, 3.84, 5.16], [9.59, 9.82, 5.55], [7.24, 8.57, 6.59], [0.53, 8.41, 3.89], [3.12, 10.99, 9.35], [10.93, 6.39, 9.34], [0.56, 4.74, 5.75], [0.09, 7.44, 0.92], [2.82, 7.61, 9.74], [3.63, 3.94, 2.23], [9.94, 3.65, 10.9], [7.97, 5.24, 9.01], [1.28, 4.85, 0.42], [0.34, 10.2, 1.73], [6.4, 3.58, 5.63], [3.05, 9.68, 1.41], [5.33, 5.32, 10.93], [10.0, 0.39, 7.92], [10.79, 1.63, 1.46], [4.22, 9.77, 6.93], [3.88, 7.09, 6.09], [9.08, 7.09, 3.48], [5.19, 7.84, 8.6], [8.69, 1.16, 10.66], [10.99, 7.47, 6.15], [3.46, 4.01, 5.46], [2.61, 1.88, 0.19], [1.42, 10.76, 4.83]]}}, "density": {"method": "The volume that VASP's r²SCAN+rVV10 gave after the learned potential's quench.", "known_error": "It was 4% from the measured density (root mean square) in 45 oxide glasses and dense films.", "g_per_cm3": 7.3}, "thermal_conductivity": {"method": "Calculated by the harmonic theory of Allen and Feldman, in r²SCAN+rVV10 without spin, by our plane-wave PAW DFT code. That relaxed the cell's atoms again at its volume, to 0.003 eV/Å, and found its force constants by perturbation theory, at 500 eV and Γ. They were interpolated to 4×4×4 wavevectors, with the long-ranged forces of the Born charges. A mode's diffusivity sums its couplings to the others by the heat flux, and we gave that sum's delta function a Gaussian's standard deviation of 0.95 meV, which is four spacings of the lower half of the modes. The modes have Bose–Einstein statistics, and the structure is frozen at every temperature. Anharmonicity, the long free paths of sound waves, any electrons' heat and a film's interfaces are left out.", "known_error": "It usually reads low, and it failed its check on films. For about 55 bulk oxide glasses at room temperature, it gave a median 0.8 of the measured value, and 0.65 to 1.1 for eight in ten. About a quarter of those were measured as diffusivities, which we multiplied by our own heat capacities. For 19 oxide and nitride films the median was 0.8 too, but that range was 0.5 to 1.6, and it predicted the changes between one laboratory's films no better than assuming none. In–Zn and In–Ga–Zn oxides read 0.45 to 0.75, and no oxide of Hf or Zr could be checked. Other temperatures are nearly unchecked, and the cold values can be much lower still, as Si₃N₄'s was at 100 K.", "at_300_k_w_per_m_k": 0.803, "along_x_y_and_z_at_300_k_w_per_m_k": [0.782, 0.795, 0.831], "by_temperature_w_per_m_k": {"100 K": 0.439, "150 K": 0.583, "200 K": 0.684, "250 K": 0.754, "300 K": 0.803, "400 K": 0.861, "500 K": 0.892, "600 K": 0.911}}, "dielectric_response": {"method": "Perturbation theory in r²SCAN+rVV10 by our DFT code, on a shifted 2×2×2 mesh, with the ions' part from the harmonic modes at Γ. One soft mode can dominate that part in a cell.", "known_error": "These weren't themselves checked against measurements. In 356 oxide cells both constants were a median 2% above those of a method in VASP, whose static constant erred by about 25% against measured oxides. That one was 1.6 to 1.8 times too high for five of nine films with much La or Zr, and only 0.4 to 0.6 of the four highest measured constants, those of Nb₂O₅, SrTa₂O₆, LaLuO₃ and a bismuth borate.", "electronic_dielectric_constant": 4.37, "static_dielectric_constant": 15.8, "mean_born_charges_e": {"Ga": 3.12, "Hf": 4.65, "In": 3.31, "O": -2.23}}, "notes_on_the_results": {"remarks": ["1 of the 6 melts showed Bragg peaks at first, and ended amorphous only when cooled again, faster."]}, "run_times": ["r²SCAN+rVV10 relaxation, perturbation theory with a field and Allen–Feldman sums in our DFT code (104 atoms): 850 s on 16 vCPUs (AMD EPYC)."]}